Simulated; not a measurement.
{"formula": "LiCa7Ge3H3", "space_group": "Pnma", "property": "point defect", "of": {"defect": "La on Ca's site", "site": ["Ca", "8d", 0.0892, 0.1101, 0.945]}, "method": {"name": "r²SCAN supercell at one k-point, searched from several starting structures in PBEsol, corrected for its size, and set against HSE06's band edges", "program": "VASP 6.6.1, with our DFT code for the band edges and the permittivity, and pydefect 0.10.1 for the correction"}, "notes": ["Only the nearest neighbours are listed, so longer bonds may be left out."], "caution": "Some of these results are doubtful; see the notes after them.", "values": {"host_band_gap_eV": 1.24, "stable_charges": [1, 0], "transition_levels": [{"charges": "+1/0", "above_valence_band_eV": null, "below_conduction_band_eV": null}], "formation_energy_with_fermi_level_at_valence_band_top_eV": {"+1": -0.46, "0": null}, "formation_energy_with_fermi_level_in_mid_gap_eV": 0.16, "growth_for_these_energies": {"favours_the_defect": "most", "chemical_potentials_from_elements_at_0_K_eV": {"La": -0.22, "Ca": -0.03}, "in_equilibrium_with": ["solid Ca₂Ge from the Materials Project", "solid Li₂Ca from the Materials Project", "solid LaH₂ from the Materials Project", "solid LiLaGe (structure by analogy)"]}, "unpaired_electrons": {"+1": 0, "0": 1}}, "structure": {"cell": {"a": 9.822, "b": 13.714, "c": 8.727}, "sites": [["Li", "4c", 0.135, 0.25, 0.2443], ["Ca", "4c", 0.3838, 0.25, 0.8047], ["Ca", "8d", 0.0892, 0.1101, 0.945], ["Ca", "8d", 0.1135, 0.6105, 0.6698], ["Ca", "8d", 0.1847, 0.119, 0.5457], ["Ge", "4c", 0.3929, 0.25, 0.4235], ["Ge", "8d", 0.1317, 0.5251, 0.2875], ["H", "4c", 0.0234, 0.25, 0.4597], ["H", "4c", 0.1334, 0.25, 0.748], ["H", "4c", 0.2479, 0.25, 0.0408]], "relaxed_in": "r²SCAN", "starting_structure": "a calculated one from the Materials Project"}, "ground_state": {"method": "r²SCAN", "program": "our DFT code", "energy_above_hull_meV_per_atom": 0, "magnetic_order": "none"}, "notes_on_the_results": {"notes": ["Charges from +1 to −1 were calculated, in a supercell of 112 atoms whose images lie 13.1 Å apart. There, at one mean-value k-point, away from Γ, VASP relaxed twelve defect structures with PBEsol, and then, with r²SCAN, the best at each charge that the defect held. A relaxation stops, often at its first step in the second functional, once it is predicted to gain under 4 meV more in the first or 8 meV in the second, and that gain is counted. One that runs out of steps may have up to 50 meV left. The size correction (after Kumagai and Oba) uses a static permittivity of 21 to 31 by axis. Of three sites it is on the one that is lowest at a charge of +1, by 0.06 and 0.17 eV in PBEsol. Its other charges were started only there, and on another site its levels may differ. Of the four sites that Ca has, only three were calculated.", "Aligned by the mean electrostatic potential, HSE06's valence-band top lies 0.16 eV below r²SCAN's, and its conduction-band bottom 0.10 eV above r²SCAN's, whose gap is 0.99 eV with the supercell's settings. Unless it is said below, a deep level stays put while those edges move, so its depth changes by that edge's shift.", "At a charge of +1, it has 2 H at 2.67 to 2.73 Å and 4 Ge at 2.99 to 3.32 Å, where Ca had 2 H at 2.61 Å and 4 Ge at 2.95 to 3.54 Å. At a charge of 0, with one unpaired electron and 37% of the atoms' spin on one La, it has 2 H at 2.69 to 2.75 Å and 4 Ge at 3.01 to 3.38 Å, where Ca had 2 H at 2.61 Å and 4 Ge at 2.95 to 3.54 Å.", "The following capture's numbers are only for information, and aren't settled, since the energy of one of its two charges isn't. At a charge of 0 the defect can capture a hole from the valence-band top, which frees 0.95 eV. The atoms then move, by 1.7 amu^½ Å in mass-weighted distance, and give 0.19 eV to phonons, so the emission peaks at 0.76 eV. Of that relaxation, 0.07 eV is the correction for the cell's size, mostly for the ions' polarisation beyond it. The motion and its forces are only those within the cell. By the forces that set off that motion, the phonons' mean energy is 38 meV, and so the Huang–Rhys factor is 5.0. That makes the band 0.20 eV wide at half its height in the cold, and 0.25 eV at 300 K. The two states' parabolas cross 0.77 eV up, which is the classical barrier to capture without light. Any error in HSE06's gap passes into these energies.", "Where La has a partly filled d or f shell, its levels are less sure, since r²SCAN misplaces such a shell. At a charge of −1 the extra electrons spread widely from each of the search's usual starting structures that settled in PBEsol, whose conduction band lies too low. So four distorted starting structures were relaxed again at a k-point where that band lies 0.13 eV higher. None gave a settled structure with those electrons localised in the gap. A DX centre isn't ruled out.", "At a charge of 0 the electron settles on La, whose empty 4f levels r²SCAN puts too low, so that charge's energy and levels aren't settled.", "These numbers aren't settled, and are only for information. With the Fermi level at the valence-band top, the formation energy came out at 0.49 eV at a charge of 0. Counted from the valence-band top, the runs put the level (+1/0) at 0.95 eV.", "H₂ is taken as no richer than at 1000 K and 1 bar, and all else is at 0 K. With the Fermi level less than 0.46 eV above the valence-band top its energy is below zero, so it would form until it had pushed the Fermi level back.", "The remaining notes are on the crystal's structure and ground state.", "At its size, the gap in r²SCAN is typically 20 to 40% too narrow, by our tests, and can be under half the real one."], "on_the_method": {"known_error": "Twenty donors' levels were 0.15 eV from measured ones on average, but the seven deeper than 0.1 eV were 0.4 off and the worst 1.4; formation energies were 0.5 eV off for Schottky and Frenkel pairs, nearly all in halides, and a like calculation of neutral oxygen vacancies was 0.8 eV off."}}, "run_times": {"this_property": ["Our DFT code, r²SCAN single point (56 atoms, 8 k-points): 48 s on 4 vCPUs (Intel Xeon).", "Our DFT code, HSE06 single point with band energies (56 atoms, 4 k-points, bands at 1 k-point): 3.8 min on 32 vCPUs (Intel Xeon).", "Our DFT code, r²SCAN single point with band energies (56 atoms, 24 k-points, bands at 4 k-points): 18 s on 16 vCPUs (AMD EPYC).", "Our DFT code, r²SCAN DFPT Γ-point phonons, permittivity and Born charges with their ground state (56 atoms, 24 k-points, further k-points of its own for the field's response): 9.5 min on 16 vCPUs (AMD EPYC).", "pydefect, finite-size charge corrections, 13 runs: 2 s each on 4 vCPUs, summing to 26 s.", "Its runs, timed or not, include those on the perfect crystal, and any on an element, but not those behind its hull of competing phases."]}}